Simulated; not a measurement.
{"guest": "Sb", "face": "Al₃Sc(111)", "about": "Sb in place of Sc, from the face inwards. That bears on whether it gathers at the face of a growing film of Al3Sc, or is buried in it. The face was cut from the crystal with a = 4.09 Å, with Al and Sc outermost.", "method": "Plane-wave PAW DFT in VASP 6.6.1, with its usual datasets at 450 eV. rev-vdW-DF2 made the structures, from the proposals of the learned potential PET-MAD. RPBE, BEEF-vdW and r²SCAN+rVV10 are single points on those, with all lengths scaled to each one's own lattice. The face is an ideal one, in a small cell with no other defect, and energies are electronic unless they say otherwise. The slab is Al54Sc18, 12.0 Å thick with its lowest 24 atoms held, in a cell of 0.87 nm² by 25.3 Å. Its k-mesh is 2×2 shifted for structures and 4×4 shifted for energies, which are extrapolated from a Gaussian smearing of 0.2 eV, and have a dipole correction. The slab's runs have no spin, and each state was tested for a magnet from one start in rev-vdW-DF2. Against rev-vdW-DF2's, lengths are +1.1% in RPBE, +0.1% in BEEF-vdW, -0.3% in r²SCAN+rVV10. The guest is counted from SbH3 less 3/2 H2, in the gas, and the atom that it replaces from solid Sc, which needn't be in equilibrium with this compound.", "search": "One Sc atom was replaced in each of 3 of its planes. At each site, PET-MAD relaxed 32 starts up to 1.5 Å off the site, and DFT the lowest one or two that stayed within 2.4 Å of it and left the other atoms on theirs. Any structure in which whole planes of the film had slid was set aside, even if lower, since these values are for the unfaulted film. The guest may be lower between the atoms, on top of the face, or where a neighbour has filled the site, none of which is sought here, and nor is any barrier.", "known_errors": ["Our check against measurements, mostly quoted ones, had only lone atoms in pure metals, with no halogen and only two on a lattice site. It added the interstitials' zero-point energies. For the deepest H's energy against the enthalpy of solution in the bulk, in 14 cases (H), rev-vdW-DF2 was off by a mean 0.11 eV (24% of their mean size), and by 21% in the changes between them, which met our mark. The first figure is 42% in RPBE, 52% in BEEF-vdW and 23% in r²SCAN+rVV10. For the face's state against the deepest, beside the enthalpy of segregation, in 15 cases (C, S, Si and H), rev-vdW-DF2 was off by a mean 0.29 eV (23% of their mean size), and by 56% in the changes between them, which missed our mark. The first figure is 25% in RPBE, 25% in BEEF-vdW and 30% in r²SCAN+rVV10. Those on a lattice site were off by 0.70 eV (50%) and 0.75 eV (79%), against measurements that we had marked beforehand as weak.", "In random samples, the differences between a case's states and tops moved by a mean 0.01 eV (1% of their mean size) and at most 0.10 eV, in 174 cases, with two more k-points each way in rev-vdW-DF2. Lone atoms' formation energies then moved by a mean 0.01 eV (1% of their mean size) and at most 0.14 eV, in 171 cases. The Bader charges' grid wasn't tested.", "Our DFT code, a second code with its own datasets, differed on the energies between states and tops by a mean 0.02 eV (1% of their mean size) and at most 0.14 eV, in 122 cases, and in r²SCAN+rVV10 by a mean 0.02 eV (1% of their mean size) and at most 0.15 eV, in 122 cases. It didn't repeat the formation energies.", "On lattice sites, a larger slab moved those differences in rev-vdW-DF2 by a mean 0.11 eV (13% of their mean size) and at most 0.53 eV, in 18 cases, and the formation energies by a mean 0.09 eV (5% of their mean size) and at most 0.59 eV, in 20 cases.", "Between the atoms, a larger slab moved those differences in rev-vdW-DF2 by a mean 0.08 eV (4% of their mean size) and at most 0.37 eV, in 9 cases, and the formation energies by a mean 0.05 eV (4% of their mean size) and at most 0.20 eV, in 9 cases.", "With three times the starts, on the same potential, 1 of 119 states and 1 of 15 tops were new or over 0.05 eV lower."], "sites": [{"site_under_the_outermost_atoms_Å": 0.2, "the_guest_lies": "beside or over the vacancy, rather than in it", "formation_energy_eV": {"rev-vdW-DF2": 0.03, "RPBE": 0.44, "BEEF-vdW": 0.14, "r²SCAN+rVV10": 0.25, "range": "0.41 eV, 191% of their mean size", "signs": "too near zero to tell"}, "energy_over_that_at_4.9_Å_eV": {"rev-vdW-DF2": -2.23, "RPBE": -2.11, "BEEF-vdW": -2.33, "r²SCAN+rVV10": -2.51, "range": "0.40 eV, 17% of their mean size", "signs": "agree"}, "in_rev-vdW-DF2": {"move_off_the_site_Å": 1.49, "height_over_the_clean_face's_outermost_atoms_Å": 1.22, "nearest_neighbours_Å": {"Al": [2.95, 2.96, 3.12, 3.13, 3.44, 3.45]}, "bader_charge_e": -0.6, "largest_move_of_a_film_atom_Å": 0.15, "it_and_its_neighbours_Å": "Sb 0.00 0.00 1.22; Al 2.34 1.19 -0.13; Al -0.14 2.62 -0.13; Al 2.28 -1.66 -0.12; Al -2.59 1.15 -0.12; Al -0.18 -3.14 -0.16; Al -2.64 -1.72 -0.16"}}, {"site_under_the_outermost_atoms_Å": 2.6, "the_guest_lies": "beside or over the vacancy, rather than in it", "formation_energy_eV": {"rev-vdW-DF2": 1.11, "RPBE": 1.6, "BEEF-vdW": 1.42, "r²SCAN+rVV10": 1.66, "range": "0.55 eV, 38% of their mean size", "signs": "agree"}, "energy_over_that_at_4.9_Å_eV": {"rev-vdW-DF2": -1.15, "RPBE": -0.96, "BEEF-vdW": -1.05, "r²SCAN+rVV10": -1.1, "range": "0.19 eV, 18% of their mean size", "signs": "agree"}, "in_rev-vdW-DF2": {"move_off_the_site_Å": 0.96, "height_over_the_clean_face's_outermost_atoms_Å": -1.63, "nearest_neighbours_Å": {"Al": [2.88, 2.88, 2.9, 3.01, 3.01, 3.02, 3.03, 3.04, 3.05]}, "bader_charge_e": -0.98, "largest_move_of_a_film_atom_Å": 0.69, "it_and_its_neighbours_Å": "Sb 0.00 0.00 -1.63; Al -1.80 0.02 0.62; Al 0.90 -1.54 0.64; Al 0.90 1.58 0.63; Al 2.48 -1.43 -2.57; Al 0.01 -2.86 -2.57; Al -2.50 -1.40 -2.57; Al -2.49 1.44 -2.56; Al 2.49 1.48 -2.56; Al 0.01 2.90 -2.56"}}, {"site_under_the_outermost_atoms_Å": 4.9, "the_guest_lies": "in the site", "formation_energy_eV": {"rev-vdW-DF2": 2.25, "RPBE": 2.55, "BEEF-vdW": 2.47, "r²SCAN+rVV10": 2.76, "range": "0.51 eV, 20% of their mean size", "signs": "agree"}, "in_rev-vdW-DF2": {"move_off_the_site_Å": 0.42, "height_over_the_clean_face's_outermost_atoms_Å": -4.5, "nearest_neighbours_Å": {"Al": [2.78, 2.79, 2.79, 2.94, 2.94, 2.95, 2.95, 2.97, 2.97, 3.23, 3.23, 3.24]}, "bader_charge_e": -1.02, "largest_move_of_a_film_atom_Å": 0.23, "it_and_its_neighbours_Å": "Sb 0.00 0.00 -4.50; Al 0.84 1.47 -2.29; Al 0.84 -1.52 -2.32; Al -1.74 -0.03 -2.32; Al 2.52 1.45 -4.94; Al -0.01 2.91 -4.94; Al 2.51 -1.48 -4.93; Al -2.54 1.44 -4.93; Al -0.02 -2.94 -4.92; Al -2.54 -1.48 -4.92; Al 1.64 -0.02 -7.28; Al -0.84 1.42 -7.28; Al -0.84 -1.45 -7.28"}}], "run_times": ["rev-vdW-DF2 single points on a crystal at several volumes in VASP, 2 runs (2 to 4 atoms): 396 to 442 s each on 16 vCPUs (AMD EPYC).", "RPBE single points on a crystal at several volumes in VASP, 2 runs (2 to 4 atoms): 30 to 56 s each on 16 vCPUs (AMD EPYC).", "BEEF-vdW single points on a crystal at several volumes in VASP, 2 runs (2 to 4 atoms): 408 to 589 s each on 16 vCPUs (AMD EPYC).", "r²SCAN+rVV10 single points on a crystal at several volumes in VASP, 2 runs (2 to 4 atoms): 170 to 231 s each on 16 vCPUs (AMD EPYC).", "a search with the learned potential PET-MAD, 4 runs (72 atoms): 64 to 101 s each on 16 vCPUs (AMD EPYC).", "rev-vdW-DF2 relaxation of a slab in VASP, with the learned potential PET-MAD choosing the steps, 5 runs (72 atoms): 348 to 422 s each on 16 vCPUs (AMD EPYC, Intel Xeon).", "rev-vdW-DF2 single point on a slab in VASP, with Bader's charges by critic2, 4 runs (72 atoms): 466 to 718 s each on 16 vCPUs (AMD EPYC).", "RPBE, BEEF-vdW and r²SCAN+rVV10 single points on a slab in VASP, 4 runs (72 atoms): 2,247 to 3,082 s each on 16 vCPUs (AMD EPYC, Intel Xeon).", "rev-vdW-DF2 test for spin in VASP, 4 runs (72 atoms): 769 to 927 s each on 16 vCPUs (AMD EPYC, Intel Xeon).", "rev-vdW-DF2 relaxation of a molecule, and its single points in four functionals, in VASP, 2 runs (2 to 4 atoms): 132 to 213 s each on 16 vCPUs (AMD EPYC)."]}